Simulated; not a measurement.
{"reaction": "[Ag(NH₂OH)(H₂O)₂]⁺ + NH₂OH ⇌ [Ag(NH₂OH)₂(H₂O)₂]⁺", "what": "Binding of NH₂OH, to give Ag(I) with 2 × hydroxylamine, at a net charge of +1", "ligand": {"name": "hydroxylamine", "as_a_neutral_molecule": "NH₂OH", "SMILES_without_its_movable_protons,_and_with_its_donors_numbered": "[NH2:1][O-:2]"}, "about": "An equilibrium in water at 25 °C and infinite dilution, of the sort that decides what wet etches, cleans and polishes dissolve and keep in solution. A complex here has one central atom, and is given in its lowest form found, with whatever number of bound waters that has. Ions and ligands are crossed to fill series, so many of these species would really precipitate, polymerise or react further, or form too slowly to be seen, and none of that is considered.", "series": ["Binding of NH₂OH, to give M(I) with 2 × hydroxylamine, at a net charge of +1", "Binding of L, with a charge of 0, to give Ag(I) with 2 × L, at a net charge of +1", "Binding of NH₂OH, to give Ag(I) with n × hydroxylamine, at a net charge of +1"], "method": {"solvent": "There are two models of the water, both inside a continuum. The fuller one gives each solute 12 explicit outer waters, beyond any that are bound to its centre. The other has no outer waters. The continuum has no hydrogen bonds, and hydrates small or highly charged ions too weakly, so without outer waters a reaction that neutralises charge is often too favourable by many powers of ten.", "structures": "The learned potential OrbMol-v2, with a cheap continuum and corrections from DFT, searched the number of bound waters, the donors, the protons' places, the shape and the conformation. The lowest forms were then relaxed in B3LYP-D4 by PySCF, in C-PCM water with SMD's radii, with def2-SVP on H to F, def2-TZVP on heavier atoms (less the main groups' f functions), and diffuse functions on N, chalcogens and halogens. They were ranked by their free energy in ωB97M-V, the main method, less 8 kJ/mol for each bound water, which is our estimate of its gain from outer waters. The lowest was given outer waters, as were any close second and any likely form with one or two more bound waters, which may last only among outer ones. The lowest of those was then taken, by that method and the potential's vibrations, or by DFT's own where those were in doubt. It's used in every method. The model with no outer waters uses the form from which that cluster was begun, which needn't be its own lowest. Except under its clusters, a species is described below as it is with no outer waters.", "outer_waters": "The learned potential searched about 250 arrangements of the outer waters on that form, and B3LYP-D4 relaxed the whole of the likeliest cluster in which the solute keeps its protons and ligands. Its vibrations are from one-sided differences of DFT's forces, less the potential's estimate of their anharmonic error. A solute X has the chemical potential of X(H₂O)₁₂, less that of (H₂O)₁₂ at a twelfth of the liquid's concentration. One minimum so stands for the liquid's many arrangements. Bound waters may come off as it relaxes, which leaves more than 12 outer ones, and those further ones are subtracted at water's own chemical potential. The solute's conformation isn't searched again among the waters, so it may keep an inner hydrogen bond that they would really open. A free ligand, or an ion with only water's ligands, usually has the mean of two or three independent searches. Any CCSD(T) value with outer waters is ωB97M-V's, plus what CCSD(T) changes in the reaction without them, in which each proton is for this counted as H₃O⁺ less H₂O. There is none if a species has another form among the waters.", "free_energies": "All methods share the terms for nuclear motion: a rigid rotor with B3LYP-D4's unscaled harmonic vibrations, from differences of its forces, with Grimme's free-rotor entropy for modes under about 100 cm⁻¹. Small imaginary wavenumbers, which waters' nearly free turns often give, count as real. The terms include the spin's multiplicity and the symmetry number, which for a complex and its clusters is that of its donors on the nearest ideal polyhedron, halved if it's chiral and its ligand isn't. A linear complex has the whole molecule's, if that is larger. Other forms, conformers and orbital degeneracy aren't counted. Solutes are at 1 mol/L, and water is the pure liquid.", "energies": "Final energies are single points by PySCF, in the def2-TZVPD basis with density fitting, in SMD's continuum of water at 25 °C, with SMD18's radii for Br and I and at least 2 Å for each metal. Elements past Kr have def2's scalar-relativistic core potentials, and there is no other relativity, no spin–orbit coupling and no counterpoise correction. The second continuum is C-PCM, with 1.2 times the van der Waals radii (1.32 Å for H, and at least 2.4 Å for metals) and no surface tensions. The values in a vacuum are on the same structures. There most ions with two or more negative charges don't bind their last electrons, which only the basis holds in. CCSD(T) is a composite estimate of its basis limit in a vacuum, with ωB97M-V's solvation energy added: Hartree–Fock in quadruple zeta, MP2's correlation extrapolated from triple and quadruple zeta (both by PySCF), and Psi4's DLPNO-CCSD(T) less its local MP2 in triple zeta, with its normal cut-offs, but for a tight one on pairs and looser ones on triples. The bases are jun-cc-pV(n+d)Z for H, B to F and Al to Cl, cc-pwCVnZ for the d block, and aug-cc-pwCVnZ less its highest diffuse shell for the heavier p block, with core potentials from Cu on. The d block's outer cores and the heavier p block's d shells are correlated, and other cores are frozen. On 14 small reactions of ours, the local approximation was 0.014 eV (0.6% of their mean size) from canonical CCSD(T) on average, and at most 0.04 eV (3%), and bound every complex a little too weakly.", "water": "With outer waters, a water molecule's chemical potential is the step from (H₂O)₁₂ to (H₂O)₁₃, by the means of about 16 searches of each. Without them, it's that of one molecule in the continuum, at 55.34 mol/L.", "properties": "Charges, spins and Wiberg's bond orders are of ωB97M-V's orbitals in SMD, in intrinsic atomic orbitals that are built on the free atoms' Hartree–Fock orbitals. The frontier levels are that calculation's too, where the lowest empty one is often a diffuse state, and the dipole is about the centre of mass.", "tests": "Of 464 species that were searched again with twice the starts, 13 came out over 14 kJ/mol lower with outer waters, which is 2.5 powers of ten in a constant, and 13 as much higher. The largest fall was 25 kJ/mol. Of 925 searches of outer waters on ions that had several, 1 ended over 25 kJ/mol above their middle one, or the lower of two. Such a stray is left out, but wouldn't be noticed in a complex with a ligand, which nearly always has only one. In 189 reactions with no outer waters, ωB97M-V/def2-QZVPPD was 2.9 kJ/mol from the main method on average (4.2% of their free energies' mean size). In 189 reactions with no outer waters, ωB97M-V by Psi4 was 0.9 kJ/mol from the main method on average (1.3% of their free energies' mean size).", "runs": "The runs below include those on rival forms, whose warnings needn't apply to the forms that are used."}, "results": [{"model": "with 12 outer waters", "equation": "[Ag(NH₂OH)(H₂O)₂]⁺ + NH₂OH ⇌ [Ag(NH₂OH)₂(H₂O)₂]⁺", "known_error": "Against 553 binding constants that were measured, or follow from measured constants, ωB97M-V's values with 12 outer waters were 2.5 powers of ten off on average (50% of their mean size), with a mean error of +1.8. The other methods' average misses were: PBE0-D3(BJ) 3.3, r²SCAN-D4 2.9, CCSD(T) 2.5 (on 131). Between like-charged cases that differ only in the ion or the ligand, the 2741 changes were off by 67% of their measured mean size, and 92% of the 1754 of a power of ten or more had the right sign. Within one oxidation state, the 2708 changes were off by 67% of their measured mean size, and 92% of the 1736 of a power of ten or more had the right sign. The check of ωB97M-V, whose marks were 2 powers of ten, 50% and 85%, was missed. For the 270 with a ligand that we class, like this one, as binding by one donor, the mean error was +0.3, with a standard deviation of 1.9. For the 8 with this case's charges, the mean error was +0.3, with a standard deviation of 1.5. For the 23 with this ion, the mean error was +0.3, with a standard deviation of 2.7. Too few have this ligand to give an error for those.", "scatter": "Independent searches of one solute's outer waters scatter by about 6 kJ/mol, which here is a standard deviation of about 1.5 in the value.", "log₁₀ K of binding": {"ωB97M-V": 1.8, "PBE0-D3(BJ)": 2.0, "r²SCAN-D4": 2.4}, "agreement": "The 3 methods agree in sign, and span 0.6, or 33% of ωB97M-V's value. They share the structures and the model of the water, whose errors aren't in that spread."}, {"model": "with no outer waters", "equation": "[Ag(NH₂OH)(H₂O)₃]⁺ + NH₂OH ⇌ [Ag(NH₂OH)₂(H₂O)]⁺ + 2 H₂O", "known_error": "Against 553 binding constants that were measured, or follow from measured constants, ωB97M-V's values with no outer waters were 9.3 powers of ten off on average (185% of their mean size), with a mean error of +9.3. The other methods' average misses were: PBE0-D3(BJ) 10.0, r²SCAN-D4 10.1, LC-ωPBE-D3(BJ) 10.4, CCSD(T) 9.1 (on 188). Between like-charged cases that differ only in the ion or the ligand, the 2741 changes were off by 121% of their measured mean size, and 93% of the 1754 of a power of ten or more had the right sign. Within one oxidation state, the 2708 changes were off by 120% of their measured mean size, and 93% of the 1736 of a power of ten or more had the right sign. The check of ωB97M-V, whose marks were 2 powers of ten, 50% and 85%, was missed. For the 270 with a ligand that we class, like this one, as binding by one donor, the mean error was +6.9, with a standard deviation of 5.1. For the 8 with this case's charges, the mean error was +3.2, with a standard deviation of 1.3. For the 23 with this ion, the mean error was +4.9, with a standard deviation of 3.1. Too few have this ligand to give an error for those.", "log₁₀ K of binding": {"ωB97M-V": 3.3, "PBE0-D3(BJ)": 5.0, "r²SCAN-D4": 4.8, "LC-ωPBE-D3(BJ)": 4.5, "CCSD(T)": 4.9}, "agreement": "The 5 methods agree in sign, and span 1.7, or 52% of ωB97M-V's value. They share the structures and the model of the water, whose errors aren't in that spread.", "in_another_continuum": {"ωB97M-V in C-PCM": 1.6}}], "free_energy's_parts_kJ_per_mol": {"ωB97M-V energy in a vacuum": 10.2, "ωB97M-V SMD solvation": -41.3, "B3LYP-D4 nuclear motion, with spin and symmetry": 12.3, "total with no outer waters": -18.7, "ωB97M-V change to the model with outer waters": 8.4, "total with 12 outer waters": -10.3}, "species": [{"species": "[Ag(NH₂OH)(H₂O)₃]⁺", "spin": "singlet", "coordination_number": 4, "shape": "irregular, and nearest to seesaw", "opposite_each_other": ["H₂O and amine N of NH₂OH"], "bonds_to_the_centre": [{"donor": "amine N of NH₂OH", "B3LYP-D4_lengths_Å": [2.227], "ωB97M-V_bond_orders": [0.24]}, {"donor": "H₂O", "B3LYP-D4_lengths_Å": [2.311, 2.498, 2.803], "ωB97M-V_bond_orders": [0.13, 0.07, 0.04]}], "ωB97M-V_charges_e": {"Ag": 0.73, "NH₂OH": 0.06, "H₂O, on average": 0.07}, "the_ligands'_movable_protons_are_on": {"O on N": 1}, "most_positive_proton": {"on": "O", "ωB97M-V_charge_e": 0.43, "B3LYP-D4_bond_length_Å": 0.971}, "ωB97M-V_levels_eV": {"highest filled": -9.709, "lowest empty": 0.381}, "ωB97M-V_dipole_D": 3.4, "ωB97M-V_SMD_solvation_energy_kJ_per_mol": -274.1, "CCSD_T1_diagnostic": 0.0111, "B3LYP-D4_zero_point_energy_kJ_per_mol": 296.0, "symmetry_number": 1, "searched": {"relaxations by the learned potential": 528, "constitutions ranked by DFT": 43, "forms that DFT began to relax": 11}, "other_forms": [{"form": "[Ag(NH₂OH)(H₂O)₂]⁺", "spin": "singlet", "shape": "T-shaped", "donors": {"amine N of NH₂OH": 1, "H₂O": 2}, "the_ligands'_movable_protons_are_on": {"O on N": 1}, "free_energy_above_it_with_no_outer_waters_kJ_per_mol": {"ωB97M-V": -0.6, "PBE0-D3(BJ)": -4.0, "r²SCAN-D4": -0.9, "LC-ωPBE-D3(BJ)": -4.2}}, {"form": "[Ag(NH₂OH)(H₂O)]⁺", "spin": "singlet", "shape": "linear", "donors": {"amine N of NH₂OH": 1, "H₂O": 1}, "the_ligands'_movable_protons_are_on": {"O on N": 1}, "free_energy_above_it_with_no_outer_waters_kJ_per_mol": {"ωB97M-V": -3.3, "PBE0-D3(BJ)": -6.1, "r²SCAN-D4": 0.0, "LC-ωPBE-D3(BJ)": -9.5}}], "forms_compared_with_outer_waters": {"about": "Each is from its own search, and as DFT left it. Their free energies are by ωB97M-V and the learned potential's vibrations, and are unsure by about 10 kJ/mol. ", "forms": [{"form": "[Ag(NH₂OH)(H₂O)₂]⁺", "spin": "singlet", "shape": "trigonal planar", "donors": {"amine N of NH₂OH": 1, "H₂O": 2}, "the_ligands'_movable_protons_are_on": {"O on N": 1}, "free_energy_kJ_per_mol": 0}, {"form": "[Ag(NH₂OH)(H₂O)]⁺", "spin": "singlet", "shape": "linear", "donors": {"amine N of NH₂OH": 1, "H₂O": 1}, "the_ligands'_movable_protons_are_on": {"O on N": 1}, "free_energy_kJ_per_mol": 24}]}, "its_clusters_with_outer_waters": [{"its_form_in_this_cluster": {"form": "[Ag(NH₂OH)(H₂O)₂]⁺", "spin": "singlet", "shape": "trigonal planar", "donors": {"amine N of NH₂OH": 1, "H₂O": 2}, "the_ligands'_movable_protons_are_on": {"O on N": 1}}, "hydrogen_bonds_given_to_the_outer_waters": 6, "hydrogen_bonds_taken_from_them": 3, "ωB97M-V_charge_on_them_e": 0.28, "B3LYP-D4_bonds_to_the_centre_Å": {"amine N of NH₂OH": [2.214], "H₂O": [2.326, 2.389]}, "ωB97M-V_chemical_potential_less_that_with_no_outer_waters_kJ_per_mol": 11.5}]}, {"species": "NH₂OH", "spin": "singlet", "the_ligands'_movable_protons_are_on": {"O on N": 1}, "most_positive_proton": {"on": "O", "ωB97M-V_charge_e": 0.421, "B3LYP-D4_bond_length_Å": 0.969}, "ωB97M-V_most_negative_donor's_charge_e": -0.55, "ωB97M-V_levels_eV": {"highest filled": -10.035, "lowest empty": 1.509}, "ωB97M-V_dipole_D": 0.78, "ωB97M-V_SMD_solvation_energy_kJ_per_mol": -21.9, "CCSD_T1_diagnostic": 0.0104, "B3LYP-D4_zero_point_energy_kJ_per_mol": 104.1, "symmetry_number": 1, "searched": {"relaxations by the learned potential": 132, "constitutions ranked by DFT": 2, "forms that DFT began to relax": 3}, "its_clusters_with_outer_waters": [{"hydrogen_bonds_given_to_the_outer_waters": 2, "hydrogen_bonds_taken_from_them": 2, "ωB97M-V_charge_on_them_e": -0.06, "ωB97M-V_chemical_potential_less_that_with_no_outer_waters_kJ_per_mol": 6.5}, {"hydrogen_bonds_given_to_the_outer_waters": 2, "hydrogen_bonds_taken_from_them": 2, "ωB97M-V_charge_on_them_e": -0.05, "ωB97M-V_chemical_potential_less_that_with_no_outer_waters_kJ_per_mol": 9.8}, {"hydrogen_bonds_given_to_the_outer_waters": 1, "hydrogen_bonds_taken_from_them": 2, "ωB97M-V_charge_on_them_e": -0.06, "ωB97M-V_chemical_potential_less_that_with_no_outer_waters_kJ_per_mol": 15.2}]}, {"species": "[Ag(NH₂OH)₂(H₂O)]⁺", "spin": "singlet", "coordination_number": 3, "shape": "T-shaped", "opposite_each_other": ["amine N of NH₂OH and amine N of NH₂OH"], "bonds_to_the_centre": [{"donor": "amine N of NH₂OH", "B3LYP-D4_lengths_Å": [2.166, 2.166], "ωB97M-V_bond_orders": [0.27, 0.27]}, {"donor": "H₂O", "B3LYP-D4_lengths_Å": [2.907], "ωB97M-V_bond_orders": ["under 0.03"]}], "ωB97M-V_charges_e": {"Ag": 0.68, "NH₂OH, on average": 0.1, "H₂O": 0.13}, "the_ligands'_movable_protons_are_on": {"O on N": 2}, "most_positive_proton": {"on": "O", "ωB97M-V_charge_e": 0.429, "B3LYP-D4_bond_length_Å": 0.972}, "ωB97M-V_levels_eV": {"highest filled": -9.819, "lowest empty": 0.696}, "ωB97M-V_dipole_D": 0.07, "ωB97M-V_SMD_solvation_energy_kJ_per_mol": -275.7, "CCSD_T1_diagnostic": 0.0121, "B3LYP-D4_zero_point_energy_kJ_per_mol": 290.5, "symmetry_number": 2, "searched": {"relaxations by the learned potential": 220, "constitutions ranked by DFT": 23, "forms that DFT began to relax": 9}, "other_forms": [{"form": "[Ag(NH₂OH)₂]⁺", "spin": "singlet", "shape": "linear", "donors": {"amine N of NH₂OH": 2}, "the_ligands'_movable_protons_are_on": {"O on N": 2}, "free_energy_above_it_with_no_outer_waters_kJ_per_mol": {"ωB97M-V": -1.8, "PBE0-D3(BJ)": -0.6, "r²SCAN-D4": 3.2, "LC-ωPBE-D3(BJ)": -5.3}}], "B3LYP-D4_harmonic_wavenumbers_cm⁻¹": "43 65 84 104 153 162 210 222 242 359 405 414 435 546 565 636 664 995 995 1210 1212 1322 1322 1493 1499 1570 1611 1612 3436 3454 3454 3467 3521 3521 3746 3820", "B3LYP-D4_atoms_Å": "Ag 0.000 0.000 0.000; N 1.738 1.057 0.743; O 2.589 1.525 -0.297; H 1.480 1.880 1.298; H 2.319 0.467 1.348; N -1.514 -0.937 -1.234; O -1.251 -0.808 -2.627; H -2.443 -0.532 -1.078; H -1.597 -1.942 -1.047; O 1.187 0.621 -2.579; H 1.822 0.076 -3.074; H 2.158 1.241 -1.137; H -0.402 -0.311 -2.689; H 1.050 1.405 -3.137", "forms_compared_with_outer_waters": {"about": "Each is from its own search, and as DFT left it. Their free energies are by ωB97M-V and the learned potential's vibrations, and are unsure by about 10 kJ/mol. ", "forms": [{"form": "[Ag(NH₂OH)₂(H₂O)₂]⁺", "spin": "singlet", "shape": "seesaw", "donors": {"amine N of NH₂OH": 2, "H₂O": 2}, "the_ligands'_movable_protons_are_on": {"O on N": 2}, "free_energy_kJ_per_mol": 0}, {"form": "[Ag(NH₂OH)₂]⁺", "spin": "singlet", "shape": "linear", "donors": {"amine N of NH₂OH": 2}, "the_ligands'_movable_protons_are_on": {"O on N": 2}, "free_energy_kJ_per_mol": 6}, {"form": "[Ag(NH₂OH)₂(H₂O)]⁺", "spin": "singlet", "shape": "T-shaped", "donors": {"amine N of NH₂OH": 2, "H₂O": 1}, "the_ligands'_movable_protons_are_on": {"O on N": 2}, "free_energy_kJ_per_mol": 19}]}, "its_clusters_with_outer_waters": [{"its_form_in_this_cluster": {"form": "[Ag(NH₂OH)₂(H₂O)₂]⁺", "spin": "singlet", "shape": "seesaw", "donors": {"amine N of NH₂OH": 2, "H₂O": 2}, "the_ligands'_movable_protons_are_on": {"O on N": 2}}, "hydrogen_bonds_given_to_the_outer_waters": 6, "hydrogen_bonds_taken_from_them": 5, "ωB97M-V_charge_on_them_e": 0.07, "B3LYP-D4_bonds_to_the_centre_Å": {"amine N of NH₂OH": [2.196, 2.197], "H₂O": [2.692, 2.929]}, "ωB97M-V_chemical_potential_less_that_with_no_outer_waters_kJ_per_mol": 12.3}], "the_first_cluster's_B3LYP-D4_atoms_Å": "Ag 0.000 0.000 0.000; N 2.008 0.384 0.806; O 2.972 0.578 -0.235; H 2.033 1.235 1.378; H 2.361 -0.400 1.376; N -1.451 -0.590 -1.539; O -0.796 -0.784 -2.795; H -2.162 0.148 -1.684; H -1.943 -1.468 -1.351; O 1.500 0.525 -2.460; H 2.017 0.355 -3.287; H 2.461 0.511 -1.094; H 0.085 -0.314 -2.706; H 1.182 1.467 -2.468; O 0.468 2.993 -2.143; H -0.021 2.871 -1.294; H -0.234 3.089 -2.828; O 2.830 -0.341 -4.647; H 3.436 0.140 -5.230; H 2.204 -0.837 -5.235; O 0.593 -3.160 -3.505; H 0.046 -2.439 -3.130; H 1.509 -2.979 -3.182; O -3.187 1.753 -1.890; H -2.715 2.248 -2.599; H -4.067 1.579 -2.255; O 1.087 -1.975 -5.948; H 0.823 -2.455 -5.123; H 0.264 -1.604 -6.302; O 1.536 3.334 1.696; H 1.600 4.126 2.249; H 2.069 3.525 0.885; O 4.296 -1.838 -0.476; H 5.265 -1.790 -0.487; H 3.985 -0.904 -0.420; O -0.694 2.581 0.321; H -0.001 2.932 0.931; H -1.527 3.003 0.578; O -1.656 2.941 -3.889; H -1.608 2.129 -4.458; H -1.986 3.653 -4.457; O 3.026 -2.191 1.994; H 3.659 -2.128 2.725; H 3.580 -2.211 1.182; O 3.240 -2.579 -2.966; H 3.274 -1.762 -3.506; H 3.611 -2.331 -2.090; O -1.581 0.530 -5.125; H -1.372 0.008 -4.317; H -0.816 0.400 -5.707; O 2.888 3.447 -0.698; H 2.134 3.422 -1.322; H 3.130 2.506 -0.589"}], "run_times": ["a search by a learned potential (OrbMol-v2, with a cheap continuum), with single points by B3LYP-D4 in C-PCM water in PySCF, 3 runs (3 to 15 atoms): 18 to 162 s each on 8 vCPUs (AMD EPYC).", "relaxation of the likeliest forms by B3LYP-D4 in C-PCM water, in PySCF, 4 runs (15 to 20 atoms): 111 to 612 s each on 8 vCPUs (AMD EPYC, Intel Xeon).", "a search by a learned potential (OrbMol-v2, with a cheap continuum), with single points and forces by B3LYP-D4 in C-PCM water in PySCF, 2 runs (15 atoms): 149 to 153 s each on 8 vCPUs (AMD EPYC, Intel Xeon).", "relaxation of the likeliest forms by B3LYP-D4 in C-PCM water, in PySCF, 2 runs (3 to 5 atoms): 17 to 33 s each on 4 vCPUs (AMD EPYC).", "vibrations by B3LYP-D4 in C-PCM water, in PySCF, 6 runs (3 to 14 atoms): 5 to 305 s each on 4 vCPUs (AMD EPYC).", "def2-TZVPD single points in PySCF, in four functionals in SMD water, and in ωB97M-V also in C-PCM and a vacuum, 11 runs (3 to 15 atoms): 11 to 212 s each on 4 vCPUs (AMD EPYC, Intel Xeon).", "vibrations by B3LYP-D4 in C-PCM water, in PySCF (15 atoms): 130 s on 16 vCPUs (AMD EPYC).", "a search of outer waters by a learned potential (OrbMol-v2, with a cheap continuum), 8 runs (41 to 53 atoms): 557 to 919 s each on 32 vCPUs (AMD EPYC).", "relaxation with outer waters by B3LYP-D4 in C-PCM water, in PySCF, 8 runs (41 to 53 atoms): 406 to 1,149 s each on 16 vCPUs (AMD EPYC).", "def2-TZVPD single points in PySCF, in three functionals in SMD water, 5 runs (45 to 53 atoms): 827 to 1,249 s each on 16 vCPUs (AMD EPYC, Intel Xeon).", "vibrations with outer waters by B3LYP-D4 in C-PCM water, in PySCF, 7 runs (41 to 53 atoms): 809 to 1,777 s each on 32 vCPUs (AMD EPYC, Intel Xeon).", "def2-TZVPD single points in PySCF, in three functionals in SMD water, 3 runs (41 atoms): 702 to 901 s each on 8 vCPUs (AMD EPYC, Intel Xeon).", "a search by a learned potential (OrbMol-v2, with a cheap continuum), with single points and forces by B3LYP-D4 in C-PCM water in PySCF (20 atoms): 186 s on 16 vCPUs (Intel Xeon).", "a search for forms with more bound waters by a learned potential (OrbMol-v2, with a cheap continuum), with single points by B3LYP-D4 in C-PCM water in PySCF (17 atoms): 35 s on 8 vCPUs (AMD EPYC)."]}